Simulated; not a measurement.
{"formula": "Mn5Rh6Zn", "space_group": "Immm", "property": "relaxed structure and formation energy", "method": {"name": "r²SCAN", "program": "dft", "known_error": "On magnetic metals in our tests, it missed measured formation enthalpies by 0.08 eV per atom and volumes by 2% on average. Its competing phases and elements may have used any of our builds. Put on one zero, their energies agreed within 0.13 meV per atom in nine of ten, but about one magnetic run in fifty ended in another state."}, "notes": ["A learned potential took the relaxation's first steps, and DFT finished it. No distortion of lower symmetry was looked for, except any that an order of spins or orbitals brings, so the crystal may be unstable against one.", "The hull is built from a list of measured and predicted phases of these elements, in the same method. Most of those were relaxed by a learned potential and then loosely by DFT, which in a few left the potential's cell as it was.", "In our tests the cohesive energies of 22 transition metals missed by 0.4 eV per atom on average, and a compound carries its elements' errors in proportion.", "The states at the Fermi level are averaged over about 0.1 eV.", "A label such as Mn1 counts that element's sites, in the structure's order.", "The formation energy is relative to antiferromagnetic δ-Mn (lower in r²SCAN than its usual form), fcc Rh and hcp Zn.", "Our list of phases has no other structure of this formula, so none was compared.", "r²SCAN can give a metal moments that are too large, or that the real one lacks, and can choose the wrong order.", "r²SCAN's large moments on Mn made several metals' volumes over 5% too large in our tests."], "structure": {"cell": {"a": 4.239, "b": 6.131, "c": 12.763}, "sites": [["Mn", "2a", 0, 0, 0], ["Mn", "4i", 0, 0, 0.334], ["Mn", "4j", 0.5, 0, 0.1655], ["Rh", "4h", 0, 0.2491, 0.5], ["Rh", "8l", 0, 0.2498, 0.168], ["Zn", "2d", 0.5, 0, 0.5]], "relaxed_in": "r²SCAN", "before_relaxation": {"source": "a calculated one from the Alexandria database", "space_group": "Immm", "cell": {"a": 4.291, "b": 6.036, "c": 12.87}, "sites": [["Mn", "2a", 0, 0, 0], ["Mn", "4i", 0, 0, 0.3363], ["Mn", "4j", 0.5, 0, 0.1664], ["Rh", "4h", 0, 0.2547, 0.5], ["Rh", "8l", 0, 0.2481, 0.1686], ["Zn", "2d", 0.5, 0, 0.5]]}}, "values": {"formation_energy_eV_per_atom": -0.431, "energy_above_hull_meV_per_atom": 2, "cohesive_energy_eV_per_atom": 4.62, "band_gap_eV": 0.0, "states_at_fermi_level_per_eV_per_atom": 0.68, "unenhanced_sommerfeld_coefficient_mJ_per_K2_per_mol_of_atoms": 1.6, "density_g_per_cm3": 9.59, "volume_Å3_per_atom": 13.82, "magnetic_order": "antiferromagnetic", "kind_of_order_is_decided_in_this_method": true, "net_moment_μB_per_formula_unit": 0.0, "dimensions_of_bonding": 3, "is_polar": false, "nearest_neighbours_Å": {"Mn–Rh": 2.61, "Rh–Zn": 2.61}, "neighbours": {"Mn1": "8 Rh (4 at 2.62 and 4 at 2.64 Å), 4 Mn at 2.99 Å and 2 Zn at 3.07 Å", "Mn2": "8 Rh (4 at 2.61 and 4 at 2.62 Å), 2 Zn at 3.00 Å and 4 Mn (2 at 3.02 and 2 at 3.07 Å)", "Mn3": "8 Rh (2 at 2.61 and 6 at 2.62 Å) and 6 Mn (2 at 2.99, 2 at 3.02 and 2 at 3.07 Å)", "Rh1": "6 Mn (4 at 2.61 and 2 at 2.62 Å), 2 Zn at 2.61 Å and 6 Rh (4 at 3.02, 1 at 3.05 and 1 at 3.08 Å)", "Rh2": "7 Mn (1 at 2.61, 5 at 2.62 and 1 at 2.64 Å), 1 Zn at 2.64 Å and 6 Rh at 2.98 to 3.07 Å", "Zn": "8 Rh (4 at 2.61 and 4 at 2.64 Å) and 6 Mn (4 at 3.00 and 2 at 3.07 Å)"}, "lowest_mixture_of_other_formulas": [{"formula": "MnRh", "space_group": "Pm-3m", "share_of_atoms": 0.667, "formation_energy_eV_per_atom": -0.42, "structure_is_from": "the Materials Project"}, {"formula": "MnRh2Zn", "space_group": "Fm-3m", "share_of_atoms": 0.333, "formation_energy_eV_per_atom": -0.461, "structure_is_from": "the Materials Project"}], "energy_above_that_mixture_meV_per_atom": 2}, "run_times": {"relaxation_and_ground_state": ["The learned potential PET-OMat, first guess at the structure, which DFT may not use (12 atoms): 7 s on 4 vCPUs (AMD EPYC).", "r²SCAN single point, 14 runs (12 atoms, spin-polarised): from 16 s (72 k-points) to 66 s (192 k-points, light settings) on 4 vCPUs (Intel Xeon), summing to 10 min.", "r²SCAN single point, 21 runs (spin-polarised): from 10 s (24 atoms, 96 k-points, light settings) to 76 s (24 atoms, 288 k-points) on 16 vCPUs, summing to 13 min.", "r²SCAN relaxation, 6 runs (spin-polarised): from 23 s (12 atoms, 240 k-points, 5 steps) to 61 s (24 atoms, 5×5×5 k-mesh, 6 steps) on 16 vCPUs, summing to 4.3 min.", "r²SCAN single point with band energies (24 atoms, 288 k-points, bands at 130 k-points, spin-polarised): 1.9 min on 16 vCPUs (Intel Xeon).", "Together these used 5.8 vCPU-hours."]}}